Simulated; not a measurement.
{"formula": "VMnFe2", "space_group": "F-43m", "property": "relaxed structure and formation energy", "method": {"name": "r²SCAN", "program": "dft", "known_error": "On magnetic metals in our tests, it missed measured formation enthalpies by 0.08 eV per atom and volumes by 2% on average. Its competing phases and elements may have used any of our builds. Put on one zero, their energies agreed within 0.13 meV per atom in nine of ten, but about one magnetic run in fifty ended in another state."}, "notes": ["A learned potential took the relaxation's first steps, and DFT finished it. No distortion of lower symmetry was looked for, except any that an order of spins or orbitals brings, so the crystal may be unstable against one.", "The hull is built from a list of measured and predicted phases of these elements, in the same method. Most of those were relaxed by a learned potential and then loosely by DFT, which in a few left the potential's cell as it was.", "In our tests the cohesive energies of 22 transition metals missed by 0.4 eV per atom on average, and a compound carries its elements' errors in proportion.", "The states at the Fermi level are averaged over about 0.1 eV.", "A label such as Fe1 counts that element's sites, in the structure's order.", "The formation energy is relative to bcc V, antiferromagnetic δ-Mn (lower in r²SCAN than its usual form) and ferromagnetic bcc Fe.", "r²SCAN puts the magnetic metals Cr, Fe and Co too low in energy beside many of their compounds, so one that has been made can seem unstable, most of all where that element is among its competing phases. In our tests, the formation energies of CoSb, Co₂P, Zr₂Co, HfCo₂, FeGe, FeSi and Cr₃Si lay about 0.1 to 0.2 eV per atom above measured ones, but those of Pt's alloys with Cr or Fe (CrPt₃, FePt, FePt₃ and Fe₃Pt) lay about as far below.", "r²SCAN can give a metal moments that are too large, or that the real one lacks, and can choose the wrong order."], "values": {"formation_energy_eV_per_atom": -0.065, "energy_above_hull_meV_per_atom": 63, "cohesive_energy_eV_per_atom": 4.37, "band_gap_eV": 0.0, "states_at_fermi_level_per_eV_per_atom": 0.64, "unenhanced_sommerfeld_coefficient_mJ_per_K2_per_mol_of_atoms": 1.51, "density_g_per_cm3": 7.34, "volume_Å3_per_atom": 12.3, "magnetic_order": "ferrimagnetic", "kind_of_order_is_decided_in_this_method": true, "net_moment_μB_per_formula_unit": 5.36, "dimensions_of_bonding": 3, "is_polar": false, "nearest_neighbours_Å": {"Mn–Fe": 2.52, "V–Fe": 2.52, "V–Mn": 2.52}, "neighbours": {"V": "4 Mn at 2.52 Å and 10 Fe (4 at 2.52 and 6 at 2.91 Å)", "Mn": "10 Fe (4 at 2.52 and 6 at 2.91 Å) and 4 V at 2.52 Å", "Fe1": "4 Mn at 2.52 Å, 4 Fe at 2.52 Å and 6 V at 2.91 Å", "Fe2": "4 V at 2.52 Å, 4 Fe at 2.52 Å and 6 Mn at 2.91 Å"}, "lowest_mixture_of_other_formulas": [{"formula": "VFe7", "space_group": "I4/mmm", "share_of_atoms": 0.571, "formation_energy_eV_per_atom": -0.08, "structure_is_from": "our own calculations"}, {"formula": "VMn2", "space_group": "I4/mmm", "share_of_atoms": 0.214, "formation_energy_eV_per_atom": -0.161, "structure_is_by_analogy": true}, {"formula": "VMn", "space_group": "Pm-3m", "share_of_atoms": 0.214, "formation_energy_eV_per_atom": -0.224, "structure_is_from": "the Materials Project"}], "energy_above_that_mixture_meV_per_atom": 63}, "structure": {"cell": {"a": 5.817}, "sites": [["V", "4a", 0, 0, 0], ["Mn", "4c", 0.25, 0.25, 0.25], ["Fe", "4b", 0.5, 0.5, 0.5], ["Fe", "4d", 0.75, 0.75, 0.75]], "relaxed_in": "r²SCAN", "before_relaxation": {"source": "a calculated one from the Open Quantum Materials Database", "space_group": "F-43m", "cell": {"a": 5.698}, "sites": [["V", "4a", 0, 0, 0], ["Mn", "4c", 0.25, 0.25, 0.25], ["Fe", "4b", 0.5, 0.5, 0.5], ["Fe", "4d", 0.75, 0.75, 0.75]]}}, "notes_on_the_results": {"notes": ["Another structure of this formula, one built by analogy with a form of VMnRu₂, in space group Fm-3m, lies 50 meV per atom above the crystal."]}, "run_times": {"relaxation_and_ground_state": ["The learned potential PET-OMat, first guess at the structure, which DFT may not use (4 atoms): 7 s on 4 vCPUs (Intel Xeon).", "r²SCAN single point, 2 runs (spin-polarised): 10 s (4 atoms, 6×6×6 k-mesh) and 47 s (8 atoms, 512 k-points, light settings) on 4 vCPUs (Intel Xeon).", "r²SCAN relaxation (4 atoms, 9×9×9 k-mesh, spin-polarised, 7 steps): 18 s on 4 vCPUs (Intel Xeon).", "r²SCAN relaxation (4 atoms, 16×16×16 k-mesh, spin-polarised, 5 steps): 8 s on 16 vCPUs (AMD EPYC).", "r²SCAN single point, 21 runs: from 4 s (4 atoms, 1,024 k-points, light settings) to 55 s (8 atoms, 864 k-points, spin-polarised) on 4 vCPUs (Intel Xeon), summing to 6.9 min.", "r²SCAN relaxation, with its SCF unconverged (8 atoms, 500 k-points, spin-polarised): 68 s on 16 vCPUs (AMD EPYC).", "r²SCAN relaxation (8 atoms, 500 k-points, spin-polarised, 7 steps): 4.9 min on 16 vCPUs (AMD EPYC).", "r²SCAN single point with band energies (4 atoms, 16×16×16 k-mesh, bands at 145 k-points, spin-polarised): 20 s on 4 vCPUs (Intel Xeon).", "Together these used 2.2 vCPU-hours."]}}